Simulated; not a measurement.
{"formula": "TiV4Al", "space_group": "Cmmm", "property": "Bader charges", "method": {"name": "r²SCAN, with Bader's analysis of the density", "program": "our DFT code", "known_error": "In our tests on over 100 crystals, our DFT code's and VASP's mean charges of an element differed by 0.01 e in the median, and by about 0.3 e at most, in perchlorates, where our DFT code's match a calculation with all the electrons."}, "notes": ["Sites are numbered by element in the order of the structure's list, and are given only where an element's atoms differ by 0.05 e or more.", "A Bader charge is not an oxidation state: in a salt it's usually smaller, and in an alloy it also counts how the atoms share the space.", "Our own script averages the atoms' charges, and gives any maximum of the density on a bond between two like atoms of a non-metal or metalloid to those atoms.", "Electrons between the atoms, as in an electride, count as an atom's unless the density has a maximum there.", "The remaining notes are on the crystal's structure and ground state.", "r²SCAN can give a metal moments that are too large, or that the real one lacks, and can choose the wrong order.", "r²SCAN's large moments on V made several metals' volumes over 5% too large in our tests."], "structure": {"cell": {"a": 4.37, "b": 9.288, "c": 4.376}, "sites": [["Ti", "2a", 0, 0, 0], ["V", "4i", 0, 0.3176, 0], ["V", "4j", 0, 0.1729, 0.5], ["Al", "2c", 0.5, 0, 0.5]], "relaxed_in": "r²SCAN", "starting_structure": "a calculated one from the Alexandria database"}, "values": {"mean_charges_e": {"Ti": 0.92, "V": -0.1, "Al": -0.51}, "charges_of_unlike_sites_e": {"V1": -0.17, "V2": -0.04}, "mean_basin_volumes_Å3": {"Ti": 11.9, "V": 14.9, "Al": 17.3}}, "ground_state": {"method": "r²SCAN", "program": "our DFT code", "energy_above_hull_meV_per_atom": 62, "magnetic_order": "antiferromagnetic"}, "run_times": {"this_property": ["Our DFT code, r²SCAN single point with Bader charges (12 atoms, 486 k-points, spin-polarised): 28 s on 16 vCPUs (AMD EPYC)."]}}